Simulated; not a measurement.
{"step": "Si2Cl6* → 2 SiCl3*", "covered_by": "Si*, 12 in the cell, or 8.8 a nm²", "face": "C54-TiSi₂(111)", "about": "Part of a network of reactions for the thermal atomic layer deposition of TiSi2 on itself. The slab was cut from the crystal at rev-vdW-DF2's lattice (a = 4.805, b = 8.267, c = 8.541 Å), and is 6.9 Å thick, with its lowest 42% of atoms held and Si outermost. In rev-vdW-DF2 it had the lowest surface energy of 26 endings of 9 low-index faces that aren't polar, each in its smallest cell, at chemical potentials midway between those of the film's equilibria with its two neighbouring solids. In rev-vdW-DF2's tests of this slab with Cl, CO and an adatom, a finer k-mesh than the energies' moved an energy of adsorption by up to 0.01 eV (1.1%), a wider cell (where the site was the same) by 0.006 eV (0.5%), and more held layers by 0.04 eV (3.5%), where the percentages are of those energies' mean size. The film is taken to be this form of the crystal, though it may grow in another, or be amorphous.", "method": "Plane-wave PAW DFT in our DFT code. rev-vdW-DF2 made the structures and vibrations, from starts that learned potentials proposed, and r²SCAN+rVV10, optB88-vdW and RPBE are single points on those structures. optB88-vdW is close kin to rev-vdW-DF2, so their agreement shows little. RPBE has no dispersion, so it binds large fragments too weakly, to the slab and to each other. A star marks what is adsorbed. Energies are electronic, with no zero-point energy unless they say so. PET-MAD ran with D3 dispersion. The slab is Ti24Si48, with its lowest 30 atoms held, in a cell of 1.36 nm² by 27.5 Å, with a dipole correction. Its k-mesh is 2×2 shifted for structures and 3×3 for energies, which are extrapolated from a Gaussian smearing of 0.2 eV. Each energy had a search for lower electronic states. rev-vdW-DF2's also tested for a magnet, and the other methods have spin only where it found one. In a bond or a structure the slab's atoms are marked (s) and the layer's (l), and z is from the slab's highest atom under the layer alone. Atoms count as bonded within 1.22 times the sum of their covalent radii plus 0.1 Å, and hollows of different stacking aren't told apart. Wavenumbers are with the slab held still, so by the reduced mass the stretch of a bond to one of its atoms is too low, by up to about half where that atom is much the lighter. The layer is held still too, so the stretch of a heavy atom's bond to one of its light atoms can be several times too low. The layer serves as the surface. Its atoms stay near their places in the lowest arrangement found in which all touch the slab, and none of the slab's moves by over about 1.8 Å. Each energy is taken against that layer alone. Whatever the equation names is added to the whole layer. Whether such a layer would form, or last at a process's temperature, isn't tested here. Each reactant and product is at its lowest found, in a cell of its own with the whole layer. But Si2Cl6* was sought by landing the free molecule, so a lower form may lie behind a barrier. A path may pass through such a form, and the values still count from the given one.", "the_layer_alone_in_rev-vdW-DF2": {"copies_by_their_bonds": {"Si to 4 Si and 2 Ti": 6, "Si to 2 Si and 1 Ti": 6}, "contacts_of_bonding_length_between_copies": {"Si–Si": 12}, "it_rebuilds_the_face": "It moves atoms of the slab by up to about 1.2 Å."}, "search": "The learned potential PET-MAD began 36 scans and 80 guesses with the bonds half made, and refined the lowest. DFT tried 1 of its lowest paths, and a lower one may exist. Moves between sites are taken to be faster than the step.", "known_errors": ["Against 15 barriers of small molecules on Ru, Rh, Ir and NiAl, derived from measurements (three are those of functionals that match molecular beams, one of them RPBE), the mean absolute error was 0.41 eV (46% of the mean size) in rev-vdW-DF2, 0.50 (55%) in r²SCAN+rVV10, 0.35 (39%) in optB88-vdW and 0.16 (18%) in RPBE. On average rev-vdW-DF2 put the 7 from the gas 0.56 eV (77%) too low, the 5 splittings on the surface 0.29 eV (31%) too low and the 3 recombinations 0.28 eV (22%) too high. In rev-vdW-DF2, 29 differences between them of over 0.2 eV (0.87 on average) were 58% off, and 86% had the right sign. So rev-vdW-DF2 missed our pass mark (0.2 eV and 25%, with differences under 50% off and 85% right in sign). RPBE met it. Trends between faces are barely tested. No measured case had a halogen, a precursor or a large ligand, or was on Mo or a silicide.", "That check is of clean faces. Among spectators only two values were checked, water's binding among O on Ru and CO's barrier to burning among O on Rh (with 0.44 of a layer, against the measured 0.5), and the mean absolute error was 0.18 eV (20% of the mean size) in rev-vdW-DF2, 0.33 (37%) in r²SCAN+rVV10, 0.18 (21%) in optB88-vdW and 0.27 (30%) in RPBE. These are too few for a pass.", "A lower arrangement may exist. A fragment that is no step's reactant has seldom had such a start.", "Of 161 random states and tops on covered faces, a search twice as long from another seed found one lower by over 0.1 eV for 29 (18%), by 1.12 eV at most, and only a higher one for 25. It found one for 1 of the 2 that had none.", "In 14 random cases with no spin in the narrower cells, VASP's r²SCAN+rVV10 gave the saddles' heights over their two ends within 0.008 eV of this program's on average (1.0% of their mean size), and 0.04 eV at worst."], "outcome": "The top is a saddle that was converged on DFT's forces, with a negative curvature along its mode. DFT relaxations from its two sides gave the structures before and after it. Those could stop at 0.05 eV/Å, so either may be a shelf and no true minimum. It's the highest point of a path of several stages, not all of which DFT followed.", "top_above_the_reactants_eV": {"covered": {"rev-vdW-DF2": 1.04, "r²SCAN+rVV10": 1.26, "optB88-vdW": 1.05, "RPBE": 1.59, "range": "0.55 eV, 45% of their mean size (0.22 eV without RPBE)"}}, "top_above_the_free_molecule_eV": {"covered": {"rev-vdW-DF2": 0.49, "r²SCAN+rVV10": 0.72, "optB88-vdW": 0.34, "RPBE": 2.05, "range": "1.71 eV, 190% of their mean size (0.38 eV without RPBE)", "signs": "agree"}}, "top_above_the_products_eV": {"covered": {"rev-vdW-DF2": 2.1, "r²SCAN+rVV10": 2.45, "optB88-vdW": 2.05, "RPBE": 2.55, "range": "0.50 eV, 22% of their mean size (0.40 eV without RPBE)"}}, "reaction_energy_eV": {"covered": {"rev-vdW-DF2": -1.06, "r²SCAN+rVV10": -1.2, "optB88-vdW": -1.0, "RPBE": -0.96, "range": "0.24 eV, 23% of their mean size (0.20 eV without RPBE)", "signs": "agree"}, "clean": {"rev-vdW-DF2": -1.27, "r²SCAN+rVV10": -1.11, "optB88-vdW": -1.13, "RPBE": -0.56}}, "rates": {"about": "By transition-state theory, at kT/h over the highest in free energy of the top and the two sides, with no tunnelling, diffusion or count of equivalent paths. Where two fragments meet, a constant is per site, and is to be multiplied by both coverages. The adsorbate's atoms vibrate harmonically on a rigid slab, with imaginary modes and those under 50 cm⁻¹ raised to that, which understates the entropy of what is loosely bound. They leave out the layer's own vibrations and the entropy of its arrangements.", "°C": [200, 300, 400], "forward": {"rev-vdW-DF2_zero_point_change_to_the_top_eV": -0.05, "rev-vdW-DF2_prefactor_over_the_top_at_300_°C_per_s": "4.9e+12", "log10_rate_constant_per_s": {"rev-vdW-DF2": [2.1, 4.0, 5.3], "r²SCAN+rVV10": [-0.3, 2.0, 3.7], "optB88-vdW": [1.9, 3.8, 5.2], "RPBE": [-3.8, -0.9, 1.2], "range": [5.9, 4.9, 4.1], "range_without_RPBE": [2.4, 2.0, 1.6]}}, "backward": {"rev-vdW-DF2_zero_point_change_to_the_top_eV": -0.04, "rev-vdW-DF2_prefactor_over_the_top_at_300_°C_per_s": "6.4e+12", "log10_rate_constant_per_s": {"rev-vdW-DF2": [-9.1, -5.3, -2.5], "r²SCAN+rVV10": [-13.0, -8.4, -5.2], "optB88-vdW": [-8.6, -4.9, -2.2], "RPBE": [-14.0, -9.3, -5.9], "range": [5.4, 4.4, 3.7], "range_without_RPBE": [4.4, 3.5, 3.0]}}, "from_the_gas": {"about": "Of an ideal gas that is trapped at every collision, and then either leaves or takes this step, on 15 sites a nm².", "collisions_per_site_and_s_at_10_Pa": [4900.0, 4500.0, 4100.0], "log10_chance_per_collision": {"rev-vdW-DF2": [-9.8, -8.7, -7.9], "r²SCAN+rVV10": [-12.3, -10.7, -9.7], "optB88-vdW": [-8.2, -7.4, -6.8], "RPBE": [-26.4, -22.4, -19.6], "range": [18.2, 15.0, 12.8], "range_without_RPBE": [4.1, 3.3, 2.9]}}}, "in_rev-vdW-DF2": {"apart": {"Si2Cl6*": "no bond to the slab", "SiCl3*": "Si to 1 Si"}, "along_the_path": {"before": {"eV_against_the_top_on_the_structures_mesh": -0.48, "parting_Si2–Si5_Å": 2.39, "bonded": "Si to 1 Si"}, "top": {"eV_against_the_top_on_the_structures_mesh": 0.0, "parting_Si2–Si5_Å": 3.14, "bonded": "Si to 1 Si"}, "after": {"eV_against_the_top_on_the_structures_mesh": -0.85, "parting_Si2–Si5_Å": 4.42, "bonded": "Si to 1 Si (×2)"}}, "at_the_top": {"bonds_to_the_slab_Å": {"Si5–Si(l)": [2.35]}, "own_bonds_Å": {"Cl1–Si2": 2.16, "Si2–Cl3": 2.15, "Si2–Cl4": 2.1, "Si5–Cl6": 2.06, "Si5–Cl7": 2.06, "Si5–Cl8": 2.11}, "bader_charge_e": -0.58, "bader_charges_e": {"Cl1": -0.73, "Si2": 1.7, "Cl3": -0.72, "Cl4": -0.71, "Si5": 2.05, "Cl6": -0.72, "Cl7": -0.72, "Cl8": -0.74}, "work_function_eV": {"the_layer_alone": 5.03, "with_it": 5.89}, "wavenumbers_cm-1": "74i 22 28 33 47 50 61 71 78 94 111 121 136 163 173 191 215 279 346 414 420 469 494 563"}}, "notes": ["Si2Cl6* is taken as it lands from the gas, with no full bond from its Si to the slab. A form with one may be much lower, and may be the one in which it lands on another face.", "The clean face's top is no saddle.", "In RPBE the reactant lies above the free molecule at this structure, so barriers and rates from that state mean little there."], "run_times": ["a search for a fragment's layers with the learned potential PET-MAD (102 atoms): 2,171 s on 16 vCPUs (AMD EPYC).", "anneals by molecular dynamics, and relaxations with a learned potential, and not DFT (84 atoms): 143 s on one shared H100.", "relaxations with a learned potential, and not DFT (84 atoms): 1 s on one shared H100.", "rev-vdW-DF2 relaxation of a slab in our DFT code, 3 runs (84 atoms): 62 to 103 s each on 16 vCPUs (AMD EPYC, Intel Xeon).", "rev-vdW-DF2 single point on a slab in our DFT code, with a search for lower electronic states, 4 runs (84 to 92 atoms): 19 to 460 s each on 16 vCPUs (AMD EPYC, Intel Xeon).", "a search for a fragment's poses with the learned potential PET-MAD (92 atoms): 1,093 s on 16 vCPUs (Intel Xeon).", "a search for a step's saddles with the learned potential PET-MAD (92 atoms): 2,701 s on 16 vCPUs (Intel Xeon).", "rev-vdW-DF2 search for a saddle and its ends in our DFT code, with the learned potential PET-MAD choosing the steps (92 atoms): 589 s on 16 vCPUs (Intel Xeon).", "r²SCAN+rVV10 single point on a slab in our DFT code, with a search for lower electronic states, 2 runs (84 to 92 atoms): 252 to 301 s each on 16 vCPUs (Intel Xeon).", "optB88-vdW single point on a slab in our DFT code, with a search for lower electronic states, 2 runs (84 to 92 atoms): 43 to 48 s each on 16 vCPUs (AMD EPYC).", "RPBE single point on a slab in our DFT code, with a search for lower electronic states, 2 runs (84 to 92 atoms): 43 to 47 s each on 16 vCPUs (Intel Xeon).", "rev-vdW-DF2 force constants of an adsorbate by finite differences in our DFT code, 2 runs (92 atoms): 290 to 301 s each on 16 vCPUs (AMD EPYC)."]}